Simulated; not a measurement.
{"formula": "Hf2ZrIr2In3", "space_group": "Amm2", "property": "optical response and colour of a metal", "method": {"name": "r²SCAN", "program": "dft", "known_error": "In our tests on 21 metals, its reflectance near 633 nm missed the measured one by 4 percentage points in the median, but by 19 to 28 in copper, TiN and AuAl₂, and in an earlier test by 38 in VN."}, "notes": ["The spectrum is that of independent particles, without local fields or spin–orbit coupling. The free electrons' damping isn't calculated, but taken as 0.1 eV. The transitions between bands are smeared by 0.1 eV, and their lifetimes, which would smooth peaks and dips, are left out.", "A reflectance is a flat surface's at normal incidence, and the colour is that of its mirror reflection in daylight. They and ε are means over polarisations. The film is free-standing and has that mean ε, and the sunlight is AM1.5G. The sphere is far smaller than the wavelength, and a value for a range is a mean over photon energy.", "The lowest plasmon is taken as the first energy at which ε₁ rises through zero with an ε₂ under 2, or under 5 if that zero is sharp. The strongest peak of energy loss can lie far higher. Over 8 eV ε₁ often grazes zero, so the plasmon can be many eV wide, and another zero could have counted. Its energy hasn't been tested against measurement."], "structure": {"cell": {"a": 3.265, "b": 12.998, "c": 7.489}, "sites": [["Hf", "4d", 0, 0.2113, 0], ["Zr", "2a", 0, 0, 0.3676], ["Ir", "4e", 0.5, 0.168, 0.2882], ["In", "2b", 0.5, 0, 0.0205], ["In", "4e", 0.5, 0.1155, 0.674]], "relaxed_in": "r²SCAN", "starting_structure": "a calculated one from the Open Quantum Materials Database"}, "values": {"unscreened_plasma_energy_of_free_electrons_eV": 3.38, "least_unscreened_plasma_energy_over_polarisations_eV": 2.16, "polarisation_of_plasmon_and_onset": "along a", "lowest_plasmon_eV": 14.87, "interband_onset_eV": null, "reflectance_percent": {"450 nm": 53, "550 nm": 58, "633 nm": 57, "650 nm": 57}, "permittivity_at_633_nm": {"ε1": 2.6, "ε2": 27}, "interband_ε2": {"0.5 eV": 37, "0.75 eV": 42, "1 eV": 51, "1.25 eV": 40, "1.5 eV": 29, "2 eV": 26, "3 eV": 15, "5 eV": 13}, "colour_CIELAB": {"L*": 80, "a*": -3, "b*": 4, "C*": 5}, "sunlight_absorbed_by_an_opaque_piece_percent": 41, "daylight_through_a_10_nm_film_percent": 17, "width_of_hyperbolic_range_eV": 0.07, "absorption_of_a_small_sphere_in_water_um2_per_um3": {"400 to 700 nm": 13, "700 to 1350 nm": 4.1}, "mean_interband_ε2_from_800_to_2500_nm": 41}, "ground_state": {"method": "r²SCAN", "program": "dft", "energy_above_hull_meV_per_atom": 0, "magnetic_order": "none"}, "notes_on_the_results": {"notes": ["The free electrons' plasma energy is 3.38 eV (4.9 along a, 2.2 along b and 2.2 along c). The plasmon is given for light polarised along a, where the crystal conducts best. That polarisation's ε₁ first rises through zero at 0.88 eV, but with an ε₂ of 35 that is too damped to count as a plasmon. The lowest zero that is sharp, or has little loss, is the plasmon at 14.87 eV.", "Up to 8 eV, the mean ε₂ of the transitions between bands has a local peak of 51 at 1.0 eV. For light polarised along a, the ε₂ of the transitions between bands is already over 1 at 0.3 eV, the lowest energy that is looked at, so no onset is given. A clear window, in which it stays under 1 just above the plasmon, is looked for only where the plasmon lies under 5 eV.", "At 633 nm, depending on the polarisation, it reflects 53% along a, 57% along b and 60% along c, a contrast of 7 points.", "The absorption of a small sphere of it in water has no strong, clear peak between 0.5 and 5 eV, but rises to 42 μm² per μm³ by 5 eV. The sphere's plasmon needs ε₁ near −3.5 and a small ε₂.", "From 0.39 eV to 0.46 eV the crystal is hyperbolic: ε₁ is negative for one polarisation and positive for another, and in both larger in size than ε₂. The loss matters least at 0.41 eV, where ε is −91 + 73i along a, 36 + 29i along b and 40 + 36i along c. Its lower end is set by the positive ε₁, and just beyond it ε is 30 + 30i along b. Its upper end is set by the negative ε₁, and just beyond it ε is −66 + 66i along a."]}, "run_times": {"this_property": ["r²SCAN single point with independent-particle optics (8 atoms, 396 k-points, 198-point k-mesh for the optics, 143 bands, k·p interpolation between the k-points): 2.3 min on 4 vCPUs (AMD EPYC)."]}}